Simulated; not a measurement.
{"formula": "SrCaPd2", "space_group": "Fm-3m", "property": "Bader charges", "method": {"name": "r²SCAN, with Bader's analysis of the density", "program": "our DFT code", "known_error": "In our tests on over 100 crystals, our DFT code's and VASP's mean charges of an element differed by 0.01 e in the median, and by about 0.3 e at most, in perchlorates, where our DFT code's match a calculation with all the electrons."}, "notes": ["A Bader charge is not an oxidation state: in a salt it's usually smaller, and in an alloy it also counts how the atoms share the space.", "Our own script averages the atoms' charges, and gives any maximum of the density on a bond between two like atoms of a non-metal or metalloid to those atoms.", "Electrons between the atoms, as in an electride, count as an atom's unless the density has a maximum there."], "structure": {"cell": {"a": 7.219}, "sites": [["Sr", "4a", 0, 0, 0], ["Ca", "4b", 0.5, 0.5, 0.5], ["Pd", "8c", 0.25, 0.25, 0.25]], "relaxed_in": "r²SCAN", "starting_structure": "a calculated one from the Alexandria database"}, "values": {"mean_charges_e": {"Sr": 1.29, "Ca": 1.35, "Pd": -1.32}, "mean_basin_volumes_Å3": {"Sr": 18.1, "Ca": 14.3, "Pd": 30.8}}, "ground_state": {"method": "r²SCAN", "program": "our DFT code", "energy_above_hull_meV_per_atom": 70, "magnetic_order": "none"}, "notes_on_the_results": {"notes": ["The remaining notes are on the crystal's structure and ground state.", "Another structure of this formula, one from Alexandria in space group Amm2, lies 54 meV per atom below the crystal."]}, "run_times": {"this_property": ["Our DFT code, r²SCAN single point with Bader charges (4 atoms, 13×13×13 k-mesh): 10 s on 4 vCPUs (Intel Xeon)."]}}